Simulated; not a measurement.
{"material": "amorphous SiO₂/largely crystalline HfO₂ with an oxide layer of 75% Al and 25% Ge", "family": "dipole layers between amorphous silica and largely crystalline hafnia", "design": {"dopant": "Ge", "codopant": "Al", "share": 75}, "added_cations_1e14_per_cm2": {"Al": 5.44, "Ge": 1.81}, "method": "Learned potentials made this structure. NEP89 quenched the two films, and PET-MAD relaxed them, and then, with every mass set to 25 u, melted the middle of the stack at 5000 K, held it at 3200 K for 4.5 ps, cooled it to 1400 K in 9 ps and then to 100 K, and relaxed it. r²SCAN at 500 eV (PAW, Γ point, dipole correction) then relaxed it for up to 12 steps, towards 0.12 eV/Å. Atoms tagged 0 stayed where the potentials put them, and those tagged 2 moved as one body. The undoped stacks' and crystalline oxides' values were calculated beforehand in the DFT code, with the same PAW files. A threshold shift is the vacuum step of a blank, which is the same stack with a layer of HfO₂, less this stack's.", "check_against_measurements": "This method missed its check: for six elements, differences between mean shifts were 0.32 V off, where 0.25 was allowed and predicting no change gives 0.44. That supports a large change's direction, and not its size. The other quantities are unchecked. Measured with Al alone, in other stacks: +40 mV for each 10¹⁴/cm² (Suarez-Segovia et al., IEEE Electron Device Letters), and +0.12 V for 0.56 nm of its oxide (Zheng et al., IEEE Transactions on Electron Devices, 2022). No measured shift was compared for Ge.", "limits": "There is no silicon channel, gate metal or fixed charge, and the layer was put at the interface by hand. The potentials have no explicit long-range electrostatics. PET-MAD's energies favour large dipoles more than r²SCAN's do, so it probably exaggerates differences between layers. The slab's free faces can set its gap. The melt's height is fixed by an assumed volume for each oxide, which the added thickness mostly repeats.", "note": "This is one small glass. Its step scatters from glass to glass by 0.6 to 1.2 V, depending on the layer, so only the mean of many is a prediction. A state's shares are as the DFT code divides it among the atoms, and another division would give other shares.", "zero_of_the_shifts": "The blank only adds HfO₂ to HfO₂, which should shift nothing, yet its vacuum step lies 0.26 ± 0.05 V from that of the stack with no layer, for an unknown cause. So the zero of these shifts is unsure by about that much, and those from the blank were mostly more negative than the measured ones.", "threshold_shift_of_all_cells_V": {"mean": 0.224, "standard_error": 0.083, "cells": 125, "mean_from_the_stack_with_no_layer": 0.476}, "r2SCAN": {"vacuum_step_hafnia_less_silica_eV": -2.521, "slab_gap_eV": 3.937, "highest_filled_state_shares": {"Si": 0.03, "O": 0.96, "Hf": 0.01, "Ge": 0.0, "Al": 0.01}, "lowest_empty_state_shares": {"Si": 0.01, "O": 0.45, "Hf": 0.47, "Ge": 0.07, "Al": 0.0}, "threshold_shift_V": 0.216, "largest_force_left_eV_per_angstrom": 0.088, "dopants": {"Al": {"effective_coordination_number": 4.03, "oxygen_bond_angstrom": 1.783, "share_of_its_oxygens_on_Si": 0.6, "share_of_its_oxygens_on_Hf": 0.55}, "Ge": {"effective_coordination_number": 3.99, "oxygen_bond_angstrom": 1.777, "share_of_its_oxygens_on_Si": 0.22, "share_of_its_oxygens_on_Hf": 0.67}}, "Si_O_Si_bridges": 37, "oxygens_on_one_Si": 22, "O_O_bonds": 0}, "structure_from_the_learned_potentials": {"cell_angstrom": [10.5, 10.5, 29.0], "elements": "Si O Si Si Si O O Si O O Si O O O O O Si O Si O O O O Si O Si Si O O O O Si O O O Si Si Si O O O Si Si Si Si O Si O O O O O O Si O O Si O O O O O O O O O Si O O Si O O Hf Hf O O O O Hf O Hf O O O O O O O Hf O O O O Hf Hf O O O Hf Hf O O Hf Hf O O O Hf O O O O O O O Hf Hf O Hf O O O O O O O O Hf O Hf O Hf Hf O O Hf O Hf O Hf O Hf Hf O O O Ge O Al O Al Ge Al O Al Al O Al O O O O O O O", "tags": "000101000001100001110101011000110100001110110110101011000011010011101011212221211122111211212222122122212211221122212211112211121211211221221111111111111111111111111", "positions_angstrom": [[4.517, 4.554, 6.327], [3.075, 4.313, 7.021], [4.161, 9.939, 6.344], [5.862, 8.718, 11.796], [8.043, 7.101, 6.41], [4.099, 0.549, 10.407], [4.951, 3.144, 5.671], [3.866, 0.668, 8.825], [1.1, 3.578, 8.687], [8.564, 9.489, 8.776], [5.426, 1.963, 6.688], [8.397, 0.768, 10.77], [6.918, 3.026, 11.545], [9.339, 2.092, 8.416], [1.422, 2.11, 6.58], [8.844, 5.83, 5.814], [1.598, 0.598, 7.161], [5.283, 10.051, 12.503], [3.98, 0.394, 12.022], [6.632, 9.2, 10.453], [9.036, 8.365, 6.472], [5.216, 5.155, 11.963], [6.899, 2.22, 7.253], [4.406, 3.945, 19.138], [2.257, 0.732, 8.639], [4.582, 6.226, 10.913], [8.163, 9.748, 10.329], [7.51, 6.721, 7.908], [4.508, 1.939, 8.042], [8.569, 0.456, 6.519], [0.463, 5.544, 11.28], [9.163, 9.294, 13.027], [5.689, 4.797, 7.434], [2.387, 5.815, 13.069], [2.621, 10.382, 6.125], [6.006, 6.187, 8.206], [9.541, 4.578, 6.529], [8.461, 1.982, 7.034], [3.022, 5.951, 10.595], [5.656, 6.03, 9.732], [8.936, 8.871, 11.465], [9.264, 9.726, 7.308], [2.37, 4.846, 14.329], [1.802, 6.319, 11.629], [1.624, 3.633, 7.134], [2.712, 10.057, 12.632], [1.516, 9.026, 12.981], [5.227, 0.574, 5.873], [4.614, 7.768, 11.378], [0.638, 4.596, 6.27], [9.959, 5.222, 13.888], [5.017, 7.252, 7.486], [9.249, 7.844, 13.867], [5.697, 7.639, 16.212], [9.304, 4.631, 8.163], [4.519, 5.859, 5.336], [5.155, 7.275, 5.859], [0.322, 10.137, 7.353], [6.71, 7.861, 12.848], [3.898, 1.824, 12.727], [6.736, 7.377, 5.475], [7.99, 5.432, 12.037], [4.384, 8.617, 5.438], [4.37, 9.854, 7.984], [6.712, 4.466, 13.843], [9.518, 3.491, 10.573], [6.649, 4.43, 12.203], [8.979, 3.137, 6.012], [1.541, 7.91, 11.783], [10.008, 3.449, 9.048], [1.594, 3.403, 14.09], [3.858, 2.444, 16.396], [3.694, 2.896, 22.144], [0.192, 6.874, 15.141], [8.937, 1.485, 21.658], [3.696, 1.523, 23.618], [1.947, 4.013, 21.841], [3.429, 10.491, 19.897], [0.195, 2.899, 22.139], [8.621, 2.308, 18.54], [8.438, 0.322, 18.388], [2.091, 7.789, 18.177], [5.443, 1.485, 21.658], [3.692, 6.783, 23.589], [5.48, 2.781, 18.608], [1.973, 10.344, 17.798], [10.467, 0.114, 19.429], [1.949, 9.27, 21.83], [5.14, 1.016, 19.652], [10.326, 7.395, 16.966], [7.195, 4.344, 23.662], [8.233, 6.026, 15.767], [3.691, 4.341, 23.664], [0.198, 8.153, 22.11], [5.443, 5.492, 23.227], [8.943, 4.011, 21.847], [9.418, 2.984, 12.893], [3.7, 9.579, 23.648], [8.947, 0.229, 23.235], [7.664, 6.519, 13.925], [5.442, 4.011, 21.852], [0.197, 4.344, 23.656], [7.197, 8.15, 22.114], [1.931, 6.344, 19.489], [0.194, 6.783, 23.582], [5.44, 6.738, 21.636], [3.185, 4.931, 18.732], [9.044, 6.899, 19.358], [5.452, 9.268, 21.832], [1.947, 6.743, 21.631], [10.027, 10.493, 16.796], [6.745, 8.659, 15.576], [7.192, 1.525, 23.619], [0.199, 9.581, 23.648], [0.196, 1.524, 23.609], [0.379, 8.997, 18.05], [3.699, 8.151, 22.111], [7.192, 6.784, 23.59], [10.047, 3.574, 18.416], [4.127, 7.726, 19.692], [0.293, 7.846, 19.958], [7.406, 0.641, 16.632], [8.939, 6.74, 21.632], [7.201, 9.58, 23.653], [7.142, 7.486, 20.007], [6.18, 6.774, 17.606], [1.1, 2.283, 17.774], [1.946, 5.492, 23.22], [0.242, 5.409, 19.208], [7.192, 2.897, 22.145], [0.391, 2.818, 20.055], [3.252, 2.024, 14.592], [8.944, 5.491, 23.222], [1.686, 0.949, 15.138], [8.834, 8.736, 18.522], [5.45, 0.229, 23.236], [1.95, 1.487, 21.656], [3.586, 9.248, 18.143], [8.947, 9.268, 21.83], [1.95, 0.229, 23.234], [6.924, 0.236, 19.638], [1.598, 1.18, 19.508], [5.722, 1.911, 16.682], [4.303, 8.285, 16.584], [3.864, 4.203, 14.526], [3.642, 2.779, 20.055], [5.614, 6.762, 19.601], [1.463, 8.217, 14.401], [7.29, 5.364, 17.07], [6.249, 4.038, 16.439], [8.496, 2.28, 11.511], [0.524, 1.356, 16.338], [6.93, 10.338, 15.048], [5.588, 5.03, 19.5], [9.66, 4.708, 12.043], [5.446, 4.706, 15.013], [1.664, 5.549, 15.58], [10.283, 3.494, 14.324], [10.004, 2.793, 15.908], [8.433, 5.159, 18.378], [5.631, 6.444, 15.085], [8.121, 10.284, 13.757], [0.157, 9.926, 13.011], [4.923, 0.272, 17.77], [5.495, 0.976, 14.923]]}, "structure_after_r2SCAN": {"cell_angstrom": [10.5, 10.5, 29.0], "elements": "Si O Si Si Si O O Si O O Si O O O O O Si O Si O O O O Si O Si Si O O O O Si O O O Si Si Si O O O Si Si Si Si O Si O O O O O O Si O O Si O O O O O O O O O Si O O Si O O Hf Hf O O O O Hf O Hf O O O O O O O Hf O O O O Hf Hf O O O Hf Hf O O Hf Hf O O O Hf O O O O O O O Hf Hf O Hf O O O O O O O O Hf O Hf O Hf Hf O O Hf O Hf O Hf O Hf Hf O O O Ge O Al O Al Ge Al O Al Al O Al O O O O O O O", "tags": "000101000001100001110101011000110100001110110110101011000011010011101011212221211122111211212222122122212211221122212211112211121211211221221111111111111111111111111", "positions_angstrom": [[4.517, 4.554, 6.327], [3.075, 4.313, 7.021], [4.161, 9.939, 6.344], [6.048, 8.674, 11.888], [8.043, 7.101, 6.41], [4.14, 0.556, 10.42], [4.951, 3.144, 5.671], [3.866, 0.668, 8.825], [1.1, 3.578, 8.687], [8.564, 9.489, 8.776], [5.426, 1.963, 6.688], [8.502, 0.745, 10.813], [7.076, 2.962, 11.718], [9.339, 2.092, 8.416], [1.422, 2.11, 6.58], [8.844, 5.83, 5.814], [1.598, 0.598, 7.161], [5.498, 10.061, 12.49], [4.169, 0.363, 12.04], [6.798, 9.088, 10.52], [9.036, 8.365, 6.472], [5.345, 5.061, 11.962], [6.899, 2.22, 7.253], [4.92, 4.079, 19.202], [2.257, 0.732, 8.639], [4.72, 6.193, 10.971], [8.285, 9.725, 10.353], [7.51, 6.721, 7.908], [4.508, 1.939, 8.042], [8.569, 0.456, 6.519], [0.638, 5.518, 11.318], [9.456, 9.317, 12.996], [5.689, 4.797, 7.434], [2.596, 5.921, 13.104], [2.621, 10.382, 6.125], [6.006, 6.187, 8.206], [9.541, 4.578, 6.529], [8.461, 1.982, 7.034], [3.163, 5.961, 10.619], [5.742, 6.056, 9.75], [9.149, 8.881, 11.457], [9.264, 9.726, 7.308], [2.55, 5.04, 14.411], [1.954, 6.335, 11.654], [1.624, 3.633, 7.134], [2.978, 9.981, 12.714], [1.743, 9.004, 13.036], [5.227, 0.574, 5.873], [4.803, 7.686, 11.563], [0.638, 4.596, 6.27], [10.096, 5.273, 13.88], [5.017, 7.252, 7.486], [9.505, 7.88, 13.858], [6.214, 7.773, 16.343], [9.304, 4.631, 8.163], [4.519, 5.859, 5.336], [5.155, 7.275, 5.859], [0.322, 10.137, 7.353], [6.953, 7.88, 12.951], [4.116, 1.79, 12.791], [6.736, 7.377, 5.475], [8.128, 5.405, 12.048], [4.384, 8.617, 5.438], [4.37, 9.854, 7.984], [6.854, 4.542, 13.907], [9.571, 3.487, 10.59], [6.79, 4.402, 12.271], [8.979, 3.137, 6.012], [1.686, 7.917, 11.814], [10.008, 3.449, 9.048], [1.813, 3.58, 14.111], [4.323, 2.463, 16.265], [4.258, 2.987, 22.24], [0.28, 6.967, 15.321], [9.501, 1.576, 21.754], [4.26, 1.615, 23.714], [2.51, 4.105, 21.938], [3.976, 10.626, 19.98], [0.759, 2.99, 22.235], [9.14, 2.466, 18.769], [8.93, 0.48, 18.568], [2.595, 7.935, 18.248], [6.006, 1.576, 21.754], [4.255, 6.875, 23.685], [5.936, 2.913, 18.607], [2.496, 10.494, 17.881], [11.062, 0.242, 19.574], [2.513, 9.362, 21.926], [5.655, 1.18, 19.705], [10.658, 7.472, 17.241], [7.758, 4.435, 23.758], [8.696, 6.174, 15.803], [4.254, 4.433, 23.76], [0.761, 8.245, 22.206], [6.006, 5.583, 23.324], [9.506, 4.102, 21.943], [9.656, 2.982, 12.919], [4.264, 9.671, 23.744], [9.511, 0.32, 23.332], [7.958, 6.513, 13.914], [6.006, 4.103, 21.948], [0.76, 4.435, 23.753], [7.761, 8.242, 22.21], [2.45, 6.5, 19.578], [0.757, 6.875, 23.678], [6.004, 6.83, 21.732], [3.69, 5.059, 18.815], [9.601, 7.043, 19.32], [6.015, 9.36, 21.929], [2.51, 6.835, 21.728], [10.495, 10.626, 16.934], [7.3, 8.774, 15.766], [7.755, 1.617, 23.715], [0.762, 9.672, 23.744], [0.76, 1.616, 23.705], [0.896, 9.169, 18.172], [4.262, 8.242, 22.208], [7.755, 6.875, 23.686], [10.554, 3.722, 18.547], [4.665, 7.837, 19.788], [0.838, 7.964, 20.046], [7.935, 0.761, 16.823], [9.502, 6.831, 21.728], [7.765, 9.672, 23.749], [7.704, 7.567, 20.085], [6.697, 6.886, 17.717], [1.543, 2.427, 17.807], [2.51, 5.583, 23.316], [0.77, 5.543, 19.311], [7.755, 2.989, 22.241], [0.975, 2.958, 20.146], [3.436, 2.272, 14.55], [9.508, 5.583, 23.319], [1.983, 1.108, 15.151], [9.362, 8.962, 18.71], [6.013, 0.321, 23.333], [2.514, 1.578, 21.752], [4.098, 9.393, 18.238], [9.51, 9.36, 21.927], [2.513, 0.321, 23.33], [7.399, 0.345, 19.768], [2.151, 1.336, 19.576], [6.192, 1.991, 16.643], [4.813, 8.415, 16.691], [4.052, 4.473, 14.714], [4.183, 2.917, 20.151], [6.16, 6.873, 19.697], [1.609, 8.238, 14.483], [7.762, 5.464, 17.118], [6.656, 4.188, 16.5], [8.653, 2.234, 11.598], [0.879, 1.527, 16.401], [7.538, 10.427, 15.212], [6.101, 5.141, 19.598], [9.813, 4.687, 12.027], [5.695, 4.851, 15.169], [1.764, 5.655, 15.658], [10.486, 3.577, 14.338], [10.319, 2.91, 15.955], [8.947, 5.275, 18.393], [6.085, 6.563, 15.232], [8.521, 10.351, 13.785], [0.437, 9.957, 12.962], [5.418, 0.421, 17.831], [6.234, 1.076, 14.938]]}, "run_times": ["melt and quench of 2 cells with the learned potential PET-MAD, 64 runs (165 atoms): 2,256 to 6,742 s each on 4 vCPUs (AMD EPYC, Intel Xeon).", "r²SCAN relaxation, 128 runs (165 atoms): 96 to 715 s each on 16 vCPUs (AMD EPYC, Intel Xeon).", "HSE06 single point, 4 runs (165 atoms): 383 to 537 s each on 16 vCPUs (AMD EPYC)."]}